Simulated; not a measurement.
{"formula": "ErP", "space_group": "Fm-3m", "property": "orbital make-up of the electronic states", "method": {"name": "r²SCAN, with Löwdin's projections of the states", "program": "our DFT code", "known_error": "In our tests on 61 crystals, our DFT code and VASP agreed within 0.05 eV on a centre and 1 point on a share nine times in ten, but another choice of orbitals often changes a share by 10 to 60% of itself, and typically moves a centre by 0.1 eV, or by 0.3 for an early metal's d and 0.7 for a metal's p."}, "notes": ["Our DFT code projects the states on free atoms' orbitals, made orthogonal by Löwdin's method, and our own script averages over energy, so counts and shares are approximate.", "A shell's centre is the mean energy of the middle 80% of its filled states, over all its element's atoms, and its marks are the means around their 10% and 90% points. Its count includes its share of the bonds, so a formally empty shell has one too.", "Energies are from the Fermi level, and states are counted down to −17 eV. A shell may have gaps between its marks, so its centre is a mean and needn't be a level. Weight in a distant band can pull a mark far out, and the centre too.", "Densities of states are of both spins, and are converged to about 5%, except beside narrow peaks and in dips. Those at the Fermi level are averaged over about 0.1 eV, so beside a steep edge they take in its tail.", "The rest of the states lies in shells that aren't named, such as most elements' outer s, or in no orbital, as between the atoms. Most metals' empty p shells aren't projected on, so their neighbours' counts and shares take in part of that weight.", "The d shell of Er is wide enough to take in part of the neighbours' states, so its weight in the filled states and at the Fermi level can be too high.", "The remaining notes are on the crystal's structure and ground state.", "Er is calculated as trivalent, with its 4f electrons held in the core, so their moment and levels are left out. Its PAW file is pslibrary's, regenerated with an added f projector that was set by agreement with VASP."], "values": {"filled_shells": {"Er 5d": {"electrons_per_atom": 2.0, "centre_eV": null, "lower_mark_eV": null, "upper_mark_eV": -1.3}, "P 3p": {"electrons_per_atom": 4.0, "centre_eV": -2.3, "lower_mark_eV": -3.8, "upper_mark_eV": -1.1}}, "states_at_the_fermi_level_per_eV_per_atom": 0.079, "mean_states_per_eV_per_atom_in_ranges_from_the_fermi_level": {"−1.5 to 0 eV": 0.34, "−0.3 to 0 eV": 0.076, "0 to 0.3 eV": 0.076, "0 to 1.5 eV": 0.15}, "shares_at_the_fermi_level_percent": {"P 3p": 49, "Er 5d": 48, "the rest": 3}, "states_at_the_fermi_level_per_eV_per_atom_of_its_element": {"Er 5d": 0.076, "P 3p": 0.078}}, "structure": {"cell": {"a": 5.605}, "sites": [["Er", "4a", 0, 0, 0], ["P", "4b", 0.5, 0.5, 0.5]], "relaxed_in": "r²SCAN", "starting_structure": "a calculated one from the Materials Project"}, "ground_state": {"method": "r²SCAN", "program": "our DFT code", "energy_above_hull_meV_per_atom": 0, "magnetic_order_without_4f_moments": "none"}, "notes_on_the_results": {"notes": ["Part of Er 5d lies far down, among the s bands, which pull its lower mark down to −9.5 eV, and can pull its centre too, which comes out at −3.08 eV, so neither is given as a value.", "Within 1.5 eV of the Fermi level the density of states, per eV and atom and averaged over about 0.1 eV, is highest (0.86) at the lower end of that range. Within 1.5 eV of the Fermi level it is lowest (0.075) at +0.05 eV."]}, "run_times": {"this_property": ["Our DFT code, r²SCAN single point with density of states (2 atoms, 11×11×11 k-mesh, 20×20×20 k-mesh for the density of states): 3 s on 4 vCPUs (AMD EPYC)."]}}